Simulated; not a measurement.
{"formula": "Rb2NaHgCl5", "space_group": "Cmc2_1", "property": "electric field gradients and quadrupole couplings", "method": {"name": "r²SCAN+rVV10", "program": "dft", "known_error": "These runs use's own PAW data, which differ from the ground state's."}, "notes": ["The gradients are for atoms at rest. Vzz is the tensor's principal value of largest size. A coupling is the size of eQVzz/h, for the isotope's tabulated quadrupole moment Q (Stone, IAEA, INDC(NDS)-0833, 2021). A site's number counts its element's sites in the structure's order.", "Spin–orbit coupling is left out, which can move the gradients at and beside Hg. In our tests it moved some heavy elements' by next to nothing, and Bi's in Bi₂Se₃ by over half.", "We haven't compared a gradient at Hg with measurement, so the known error doesn't cover it.", "The remaining notes are on the crystal's structure and ground state.", "The gap of a halide in r²SCAN+rVV10 is typically 25 to 35% too narrow, by our tests."], "caution": "Some of these results are doubtful; see the notes after them.", "values": {"sites": {"Rb1": {"Vzz_1e21_V_per_m2": -5.22, "asymmetry": 0.57, "isotope": "87Rb", "quadrupole_coupling_size_MHz": 16.9, "highest_NQR_line_MHz": 8.87}, "Rb2": {"Vzz_1e21_V_per_m2": 2.35, "asymmetry": 0.8, "isotope": "87Rb", "quadrupole_coupling_size_MHz": 7.57, "highest_NQR_line_MHz": 4.17}, "Na": {"Vzz_1e21_V_per_m2": 1.26, "asymmetry": 0.83, "isotope": "23Na", "quadrupole_coupling_size_MHz": 3.18, "highest_NQR_line_MHz": 1.76}, "Hg": {"Vzz_1e21_V_per_m2": -19.6, "asymmetry": 0.63, "Vzz_axis": "towards a neighbouring Cl", "isotope": "201Hg", "quadrupole_coupling_size_MHz": 183, "highest_NQR_line_MHz": 97.6}, "Cl1": {"Vzz_1e21_V_per_m2": 12.3, "asymmetry": 0.05, "isotope": "35Cl", "quadrupole_coupling_size_MHz": 24.2, "highest_NQR_line_MHz": 12.1}, "Cl2": {"Vzz_1e21_V_per_m2": -7.94, "asymmetry": 0.77, "isotope": "35Cl", "quadrupole_coupling_size_MHz": 15.7, "highest_NQR_line_MHz": 8.59}, "Cl3": {"Vzz_1e21_V_per_m2": -5.95, "asymmetry": 0.98, "isotope": "35Cl", "quadrupole_coupling_size_MHz": 11.7, "highest_NQR_line_MHz": 6.74}, "Cl4": {"Vzz_1e21_V_per_m2": 14.5, "asymmetry": 0.08, "isotope": "35Cl", "quadrupole_coupling_size_MHz": 28.7, "highest_NQR_line_MHz": 14.3}, "Cl5": {"Vzz_1e21_V_per_m2": 1.0, "asymmetry": 0.75, "isotope": "35Cl", "quadrupole_coupling_size_MHz": 1.98, "highest_NQR_line_MHz": 1.08}}}, "structure": {"cell": {"a": 4.309, "b": 17.784, "c": 13.402}, "sites": [["Rb", "4a", 0, 0.1046, 0], ["Rb", "4a", 0, 0.1396, 0.3898], ["Na", "4a", 0, 0.4601, 0.2351], ["Hg", "4a", 0, 0.2127, 0.6726], ["Cl", "4a", 0, 0.0705, 0.6334], ["Cl", "4a", 0, 0.2794, 0.0404], ["Cl", "4a", 0, 0.3128, 0.3082], ["Cl", "4a", 0, 0.3546, 0.6923], ["Cl", "4a", 0, 0.4908, 0.9152]], "relaxed_in": "r²SCAN+rVV10", "starting_structure": "a calculated one from the Alexandria database"}, "ground_state": {"method": "r²SCAN+rVV10", "program": "dft", "energy_above_hull_meV_per_atom": 50, "magnetic_order": "none"}, "notes_on_the_results": {"notes": ["Where the asymmetry is near 1, Vzz's sign and axis say little."]}, "run_times": {"this_property": ["r²SCAN+rVV10 single point with electric field gradients (18 atoms, 96 k-points): 25 s on 4 vCPUs (Intel Xeon)."]}}